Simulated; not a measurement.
{"formula": "V2PdN", "space_group": "Pmmn", "property": "plasma frequency and Fermi velocity", "method": {"name": "r²SCAN", "program": "The DFT code and BoltzTraP2 26.3.1", "known_error": "In our tests on 28 metals, its plasma frequencies missed the measured ones by 13% in the median and were mostly too high, most of all in the magnets Fe and FeSn, at 1.7 and 2.6 times the measured."}, "notes": ["BoltzTraP2 interpolated the bands from 516 irreducible k-points. The sums over the Fermi surface are at 300 K, without spin–orbit coupling. The plasma frequency is Drude's, unscreened. All electrons are taken to have one mean free path λ, which isn't calculated. Correlations that make electrons heavier are left out.", "These are the figures of the magnetic order that is given, and can change much with that order.", "The remaining notes are on the crystal's structure and ground state.", "r²SCAN can give a metal moments that are too large, or that the real one lacks, and can choose the wrong order."], "structure": {"origin_choice": 2, "cell": {"a": 2.829, "b": 3.966, "c": 8.24}, "sites": [["V", "2a", 0.25, 0.25, 0.0739], ["V", "2a", 0.25, 0.25, 0.7355], ["Pd", "2a", 0.25, 0.25, 0.4125], ["N", "2b", 0.25, 0.75, 0.0986]], "relaxed_in": "r²SCAN", "starting_structure": "a calculated one from the Alexandria database"}, "values": {"plasma_frequency_eV": 3.17, "rms_fermi_velocity_1e5_m_per_s": 2.33, "resistivity_times_mean_free_path_1e-16_ohm_m2": 12.8, "lowest_plasma_frequency_eV": 1.48, "highest_plasma_frequency_eV": 4.0, "resistivity_times_mean_free_path_along_best_axis_1e-16_ohm_m2": 8.55, "resistivity_times_mean_free_path_along_worst_axis_1e-16_ohm_m2": 45.0}, "ground_state": {"method": "r²SCAN", "program": "dft", "energy_above_hull_meV_per_atom": 48, "magnetic_order": "antiferromagnetic"}, "notes_on_the_results": {"notes": ["The plasma frequency is 4.00 eV along a, 3.46 along b and 1.48 along c, with a root mean square of 3.17. On their own k-mesh, these sums have 0.82 states per eV and atom at the Fermi level.", "The resistivity times λ is 8.55 × 10⁻¹⁶ Ω m² along a, 10.4 along b and 45.0 along c, with a harmonic mean of 12.8."]}, "run_times": {"this_property": ["r²SCAN single point with band energies, 6 runs (16 atoms, 468 k-points, spin-polarised): from 26 s (bands at 90 k-points) to 55 s (bands at 320 k-points) on 16 vCPUs (AMD EPYC), summing to 4.0 min.", "BoltzTraP2, band interpolation and Boltzmann transport, 3 runs (16 atoms, 24 bands): from 7 s (90 irreducible k-points) to 8 s (516 irreducible k-points) on 4 vCPUs (AMD EPYC), summing to 22 s.", "Together these used 65 vCPU-minutes."]}}